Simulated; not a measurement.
{"formula": "Mn3ReO6", "space_group": "P1", "property": "band gap", "method": {"name": "HSE06, without phonons or spin–orbit coupling", "program": "dft", "known_error": "In our tests on 44 magnetic insulators of 3d metals, HSE06 missed the measured gap, mostly an edge of absorption, by 0.7 eV on average, and was usually too wide."}, "notes": ["The least direct gap is taken within one spin.", "HSE06 with spin–orbit coupling isn't set up here for magnets.", "Spin–orbit coupling, which is left out, may change this gap.", "An atomic sphere holds only a third to three quarters of a 4d or 5d ion's spin.", "Coordinates of k are in the reciprocal axes of the conventional cell.", "The remaining notes are on the crystal's structure and ground state.", "The magnetic orders were compared without spin–orbit coupling, which is strong on Re, and can change which is lowest.", "r²SCAN+U can choose the wrong magnetic order, or give one to a crystal that really has none."], "caution": "Some of these results are doubtful; see the notes after them.", "structure": {"cell": {"a": 5.293, "b": 5.376, "c": 7.735, "alpha": 89.73, "beta": 89.6, "gamma": 89.87}, "sites": [["Mn", "1a", 0, 0, 0], ["Mn", "1a", 0.0014, 0.9137, 0.4862], ["Mn", "1a", 0.4803, 0.5047, 0.9852], ["Mn", "1a", 0.4841, 0.4125, 0.5009], ["Mn", "1a", 0.4945, 0.9624, 0.7403], ["Mn", "1a", 0.99, 0.4515, 0.2383], ["Re", "1a", 0.4999, 0.9465, 0.2339], ["Re", "1a", 0.9854, 0.4634, 0.7361], ["O", "1a", 0.1086, 0.5326, 0.4964], ["O", "1a", 0.1377, 0.7652, 0.798], ["O", "1a", 0.2, 0.7564, 0.1628], ["O", "1a", 0.3003, 0.2935, 0.79], ["O", "1a", 0.3326, 0.2321, 0.158], ["O", "1a", 0.379, 0.0272, 0.4677], ["O", "1a", 0.6216, 0.8838, 0.9966], ["O", "1a", 0.6377, 0.6384, 0.3017], ["O", "1a", 0.6793, 0.6376, 0.675], ["O", "1a", 0.8176, 0.1036, 0.2835], ["O", "1a", 0.8358, 0.1697, 0.6568], ["O", "1a", 0.8666, 0.3875, 0.9677]], "relaxed_in": "r²SCAN+U (U = 1.7 eV on Mn)", "starting_structure": "a calculated one from the Materials Project"}, "values": {"band_gap_eV": 1.04, "gap_type": "indirect", "valence_top_at": "zone-boundary point k = (0, 0, 0.5)", "conduction_bottom_at": "Γ", "least_direct_gap_eV": 1.09, "least_direct_gap_at": "zone-boundary point k = (0, 0, 0.5)", "band_gap_with_spin_orbit_eV": null, "sizes_of_the_largest_moments_within_atomic_spheres_μB": {"Mn": 4.2, "Re": 0.41}}, "measured": ["Measured on Mn3O6Re (P21/c): ordered moment 4.5 μB (for Mn, the largest, on the perovskite's A sites, at 10 K, by neutron diffraction, on a powder).", "Measured on Mn3ReO6 (P21/c): ordered moment 1 μB (for Re, 10 K, powder neutron diffraction).", "Measured on Mn3ReO6 (P21/c): ordered moment 4.5 μB (for Mn, 10 K, powder neutron diffraction)."], "ground_state": {"method": "r²SCAN+U", "program": "dft", "energy_above_hull_meV_per_atom": 31, "band_gap_eV": 0.0, "band_gap_with_spin_orbit_eV": 0.0, "magnetic_order": "ferrimagnetic", "kind_of_order_is_decided_in_this_method": false}, "notes_on_the_results": {"notes": ["Both edges belong to the majority spin.", "HSE06 can hold up moments and open a false gap in a compound of a 4d or 5d metal that is really a metal, as many ruthenates and molybdates are.", "The structure was relaxed as a metal's, since r²SCAN+U leaves it no gap.", "The remaining notes are on the crystal's structure and ground state.", "The crystal's relaxation began in space group P2_1/c with 20 atoms in the primitive cell, and didn't keep that symmetry.", "The magnetic order is undecided, since the lowest states are too close to rank with confidence.", "The crystal comes out as a metal with its U, which suits insulators: a U favours moments, and an order of charges or orbitals that would open a gap can be missed."]}, "run_times": {"this_property": ["HSE06 single point with band energies, 2 runs (20 atoms, 64 k-points, spin-polarised): 3.6 min (bands at 4 k-points) and 11 min (bands at 7 k-points) on 16 vCPUs."]}}